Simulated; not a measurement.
{"formula": "Na2Rh2GeSe6", "space_group": "C2/m", "property": "Bader charges", "method": {"name": "r²SCAN, with Bader's analysis of the density", "program": "our DFT code", "known_error": "In our tests on over 100 crystals, our DFT code's and VASP's mean charges of an element differed by 0.01 e in the median, and by about 0.3 e at most, in perchlorates, where our DFT code's match a calculation with all the electrons."}, "notes": ["A Bader charge is not an oxidation state: in a salt it's usually smaller, and in an alloy it also counts how the atoms share the space.", "Our own script averages the atoms' charges, and gives any maximum of the density on a bond between two like atoms of a non-metal or metalloid to those atoms.", "The remaining notes are on the crystal's structure and ground state.", "The gap in r²SCAN is typically 20 to 30% too narrow, by our tests."], "values": {"mean_charges_e": {"Na": 0.85, "Rh": 0.39, "Ge": 1.01, "Se": -0.58}, "mean_basin_volumes_Å3": {"Na": 10.1, "Rh": 15.4, "Ge": 13.5, "Se": 30.2}}, "structure": {"cell": {"a": 6.408, "b": 11.186, "c": 7.21, "beta": 107.19}, "sites": [["Na", "4g", 0, 0.1645, 0], ["Rh", "4h", 0, 0.3325, 0.5], ["Ge", "2c", 0, 0, 0.5], ["Se", "4i", 0.2754, 0, 0.307], ["Se", "8j", 0.2349, 0.1717, 0.6933]], "relaxed_in": "r²SCAN", "starting_structure": "a calculated one from the Alexandria database"}, "ground_state": {"method": "r²SCAN", "program": "our DFT code", "energy_above_hull_meV_per_atom": 7, "magnetic_order": "none"}, "run_times": {"this_property": ["Our DFT code, r²SCAN single point with Bader charges (11 atoms, 180 k-points): 58 s on 4 vCPUs (Intel Xeon)."]}}